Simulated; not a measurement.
{"formula": "CuF2", "space_group": "Pbca", "property": "orbital make-up of the electronic states", "method": {"name": "r²SCAN+U (U = 3 eV on Cu), with Löwdin's projections of the states", "program": "our DFT code", "known_error": "In our tests on eleven compounds of Cr to Ni, VASP's U, which acts on other orbitals than our DFT code's, gave the d states 1 to 9 points more of the valence edge, in one made the lowest empty state another band's, and moved the d states' centre up by up to 0.4 eV and the anion's p down by up to 0.6 in the five where those were compared, while another choice of orbitals often changes a share by 10 to 60% of itself."}, "notes": ["Our DFT code projects the states on free atoms' orbitals, made orthogonal by Löwdin's method, and our own script averages over energy, so counts and shares are approximate.", "A shell's centre is the mean energy of the middle 80% of its filled states, over all its element's atoms, and its marks are the means around their 10% and 90% points. Its count includes its share of the bonds, so a formally empty shell has one too.", "What a shell has below the lowest energy that is counted, as in the 2s bands of N, O and F, is left out, so its count can be short.", "Energies are from the valence-band top, and states are counted down to −12 eV. A shell may have gaps between its marks, so its centre is a mean and needn't be a level. Weight in a distant band can pull a mark far out, and the centre too.", "The U lowers the filled states of the shell that it acts on and raises the empty ones, so these figures depend on its size.", "The shares of the highest filled and the lowest empty state are means over any states that are degenerate with them. Those within 0.3 eV can differ, since a flatter band nearby can outweigh that state.", "The rest of the states lies in shells that aren't named, such as most elements' outer s, or in no orbital, as between the atoms. Most metals' empty p shells aren't projected on, so their neighbours' counts and shares take in part of that weight.", "The remaining notes are on the crystal's structure and ground state.", "In our tests on five chlorides and bromides, the gap in r²SCAN with a U was up to 1.5 eV too narrow. We have tested no fluoride, whose gap may be several eV too narrow.", "r²SCAN+U can choose the wrong magnetic order, or give one to a crystal that really has none."], "caution": "The crystal's structure or ground state is in some doubt; see the notes after the results.", "structure": {"cell": {"a": 4.697, "b": 5.061, "c": 5.469}, "sites": [["Cu", "4a", 0, 0, 0], ["F", "8c", 0.1734, 0.185, 0.3773]], "relaxed_in": "r²SCAN+U (U = 3 eV on Cu)", "starting_structure": "a calculated one from the Alexandria database"}, "values": {"filled_shells": {"Cu 3d": {"electrons_per_atom": 9.1, "centre_eV": -2.62, "lower_mark_eV": -5.2, "upper_mark_eV": -0.8}, "F 2p": {"electrons_per_atom": 5.7, "centre_eV": -2.92, "lower_mark_eV": -5.2, "upper_mark_eV": -0.9}}, "shares_within_0.3_eV_of_the_valence_band_top_percent": {"Cu 3d": 51, "F 2p": 47, "the rest": 2}, "shares_within_0.3_eV_of_the_conduction_band_bottom_percent": {"Cu 3d": 78, "F 2p": 19, "the rest": 3}, "shares_of_the_highest_filled_state_percent": {"Cu 3d": 49, "F 2p": 48, "the rest": 2}, "shares_of_the_lowest_empty_state_percent": {"Cu 3d": 79, "F 2p": 16, "the rest": 5}}, "ground_state": {"method": "r²SCAN+U", "program": "our DFT code", "energy_above_hull_meV_per_atom": 15, "magnetic_order": "antiferromagnetic"}, "notes_on_the_results": {"notes": ["The remaining notes are on the crystal's structure and ground state.", "The crystal lies 15 meV per atom above another structure of this formula, a measured one (COD 1533167) in space group P2_1/c.", "The electrons with a U may settle in several states, and this is the lowest that a search found in this cell."]}, "run_times": {"this_property": ["Our DFT code, r²SCAN+U single point with density of states (12 atoms, 150 k-points, 1,320-point k-mesh for the density of states, spin-polarised): 38 s on 16 vCPUs (AMD EPYC)."]}}